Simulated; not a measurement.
{"formula": "Ba3Sn2P4", "space_group": "P2_1/c", "property": "point defect", "of": {"defect": "S on P's site", "site": ["P", "4e", 0.0694, 0.6793, 0.1989]}, "method": {"name": "DD-RSH-CAM supercell at one k-point, with the atoms held where r²SCAN+rVV10 left them after a search in PBEsol, and corrected for its size", "program": "VASP 6.6.1, with our DFT code for the band gap and the permittivities, and pydefect 0.10.1 for the correction", "known_error": "Seventeen donors' levels were 0.19 eV from measured ones on average, but the six deeper than 0.1 eV were 0.4 off and the worst 1.7."}, "notes": ["Charges from +1 to −1 were calculated, in a supercell of 108 atoms whose images lie 13.1 Å apart. There, at one mean-value k-point, away from Γ, VASP relaxed twelve defect structures with PBEsol, and then, with r²SCAN+rVV10, the best at each charge that the defect held. A relaxation stops, often at its first step in the second functional, once it is predicted to gain under 4 meV more in the first or 8 meV in the second, and that gain is counted. One that runs out of steps may have up to 50 meV left. The size correction (after Kumagai and Oba) uses a static permittivity of 16.8 to 18.2 by axis. Of three sites it is on the one that is lowest at a charge of +1, by 0.59 and 0.64 eV in PBEsol. Its other charges were started only there, and on another site its levels may differ. Of the four sites that P has, only three were calculated.", "VASP then ran DD-RSH-CAM on four of the defect's structures and on the perfect cell, with the atoms held. Those are the states that were stable in r²SCAN or might become so, and the hybrid hasn't tested any other charge. The valence-band top is the perfect cell's highest level, moved by r²SCAN's step from its k-point to the true top, and the gap of 1.4 eV is DD-RSH-CAM's by our DFT code. These values leave out spin–orbit coupling, which hardly changes the ground state's gap. DD-RSH-CAM's share of exact exchange falls from 100% at short range to 11% at long range, which is the inverse of the crystal's electronic permittivity, and is half way between at 0.4 Å.", "Only the nearest neighbours are listed, so longer bonds may be left out."], "caution": "Some of these results are doubtful; see the notes after them.", "values": {"host_band_gap_eV": 1.43, "stable_charges": [1, -1], "further_charges_may_be_stable": true, "transition_levels": [{"charges": "+1/-1", "above_valence_band_eV": 1.32, "below_conduction_band_eV": 0.1}]}, "structure": {"cell": {"a": 7.906, "b": 19.331, "c": 7.878, "beta": 112.82}, "sites": [["Ba", "4e", 0.1813, 0.1955, 0.0515], ["Ba", "4e", 0.233, 0.0614, 0.5481], ["Ba", "4e", 0.2968, 0.688, 0.9302], ["Sn", "4e", 0.2276, 0.5055, 0.5542], ["Sn", "4e", 0.3542, 0.6203, 0.413], ["P", "4e", 0.0268, 0.5571, 0.7099], ["P", "4e", 0.0694, 0.6793, 0.1989], ["P", "4e", 0.4421, 0.1897, 0.8166], ["P", "4e", 0.4688, 0.072, 0.2811]], "relaxed_in": "r²SCAN+rVV10", "starting_structure": "a measured one from the Crystallography Open Database"}, "ground_state": {"method": "r²SCAN+rVV10", "program": "our DFT code", "energy_above_hull_meV_per_atom": 0, "magnetic_order": "none"}, "notes_on_the_results": {"notes": ["As the Fermi level rises through the gap, the defect's charge goes from +1 to −1. (+1/−1) lies 1.32 eV above the valence-band top and 0.10 eV below the conduction-band bottom. It takes more than one electron at once, but there the charge 0 lies 0.09 eV higher by a hydrogen-like estimate, so near that a negative U isn't shown.", "Counting from the valence-band top, the study from r²SCAN+rVV10's energies, in HSE06's gap of 1.3 eV, has (+1/−1) at 1.22 eV. That puts (+1/−1) 0.12 eV below HSE06's conduction-band bottom.", "At a charge of +1, it has 1 Sn at 2.55 Å, where P had 1 Sn at 2.50 Å. At a charge of −1, it has 5 Ba at 2.98 to 3.37 Å and 1 Sn at 3.15 Å, where P had 1 Sn at 2.50 Å and 2 Ba at 3.26 Å, and lies 0.6 Å off the site.", "The level (+1/−1) lies so near the conduction-band bottom that the charge −1 may not be stable.", "The remaining notes are on the crystal's structure and ground state.", "At its size, the gap in r²SCAN+rVV10 is typically 20 to 40% too narrow, by our tests, and can be under half the real one."]}, "run_times": {"this_property": ["Our DFT code, r²SCAN DFPT permittivity and Born charges with their ground state (36 atoms, 24 k-points, further k-points of its own for the field's response): 3.0 min on 16 vCPUs (AMD EPYC).", "Our DFT code, RPA@r²SCAN dielectric matrix at one q-point with its ground state (36 atoms, 1 k-point, 4,629 empty bands, 100 eV screening cutoff): 9.2 min on 16 vCPUs (Intel Xeon).", "Our DFT code, DD-RSH-CAM single point (36 atoms, 6 k-points): 3.9 min on 32 vCPUs (Intel Xeon).", "Our DFT code, DD-RSH-CAM's screened stand-in single point with band energies (36 atoms, 6 k-points, bands at 2 k-points): 9.2 min on 32 vCPUs (Intel Xeon).", "Our DFT code, r²SCAN single point (36 atoms, 10 k-points): 37 s on 4 vCPUs (AMD EPYC).", "Our DFT code, r²SCAN single point (36 atoms, 48 k-points): 29 s on 16 vCPUs (AMD EPYC).", "Our DFT code, r²SCAN single point with band energies, 3 runs (36 atoms, 10 k-points): from 17 s (bands at 10 k-points) to 42 s (bands at 43 k-points) on 16 vCPUs (AMD EPYC), summing to 78 s.", "Our DFT code, HSE06 single point with band energies (36 atoms, 6 k-points, bands at 3 k-points): 5.1 min on 32 vCPUs (AMD EPYC).", "Our DFT code, r²SCAN single point with band energies (36 atoms, 20 k-points, bands at 4 k-points): 21 s on 16 vCPUs (AMD EPYC).", "Our DFT code, r²SCAN DFPT Γ-point phonons, permittivity and Born charges with their ground state (36 atoms, 24 k-points, further k-points of its own for the field's response): 8.5 min on 16 vCPUs (AMD EPYC).", "pydefect, finite-size charge corrections, 28 runs: 2 to 10 s each on 4 vCPUs (AMD EPYC), summing to 1.8 min.", "Its runs, timed or not, include those on the perfect crystal, and the semilocal search for the defect's structures."]}}